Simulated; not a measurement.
{"formula": "BaCdBiF", "space_group": "P4/nmm", "property": "relaxed structure and formation energy", "method": {"name": "r²SCAN+rVV10", "program": "our DFT code"}, "notes": ["A learned potential took the relaxation's first steps, and DFT finished it. No distortion of lower symmetry was looked for, except any that an order of spins or orbitals brings, so the crystal may be unstable against one.", "The hull is built from a list of measured and predicted phases of these elements, in the same method. Most of those were relaxed by a learned potential and then loosely by DFT, which in a few left the potential's cell as it was.", "Without spin–orbit coupling, which lowers free atoms of Tl, Pb, Bi and Po, the cohesive energy is too high.", "The formation energy is relative to bcc Ba, hcp Cd, rhombohedral Bi and F₂ molecules.", "Our list of phases has no other structure of this formula, so none was compared.", "Without spin–orbit coupling, the gap in r²SCAN+rVV10 of a compound of Pb, Bi or Po can be far wider than the real one, as it is in PbTe and Bi₂Te₃.", "With spin–orbit coupling a gap in r²SCAN+rVV10 is usually too narrow, so it needn't be nearer the real one than the gap without."], "caution": "Some of these results are doubtful; see the notes after them.", "structure": {"origin_choice": 2, "cell": {"a": 4.661, "c": 9.686}, "sites": [["Ba", "2c", 0.25, 0.25, 0.3634], ["Cd", "2a", 0.75, 0.25, 0], ["Bi", "2c", 0.25, 0.25, 0.806], ["F", "2b", 0.75, 0.25, 0.5]], "relaxed_in": "r²SCAN+rVV10", "before_relaxation": {"source": "a calculated one, made by putting other elements into a structure from the Materials Project or the Crystallography Open Database and relaxing it with the learned potential PET-OMat", "space_group": "P4/nmm", "origin_choice": 2, "cell": {"a": 4.73, "c": 9.978}, "sites": [["Ba", "2c", 0.25, 0.25, 0.3604], ["Cd", "2a", 0.75, 0.25, 0], ["Bi", "2c", 0.25, 0.25, 0.8086], ["F", "2b", 0.75, 0.25, 0.5]]}}, "values": {"formation_energy_eV_per_atom": -1.963, "energy_above_hull_meV_per_atom": 0, "cohesive_energy_eV_per_atom": 3.71, "band_gap_eV": 0.47, "gap_is_direct": true, "least_direct_gap_eV": 0.47, "density_g_per_cm3": 7.54, "volume_Å3_per_atom": 26.3, "magnetic_order": "none", "formation_energy_with_spin_orbit_eV_per_atom": -1.952, "band_gap_with_spin_orbit_eV": 0.0, "states_at_fermi_level_with_spin_orbit_per_eV_per_atom": null, "dimensions_of_bonding": 3, "is_polar": false, "nearest_neighbours_Å": {"Ba–F": 2.68, "Cd–Bi": 2.99}, "neighbours": {"Ba": "4 F at 2.68 Å and 4 Bi at 3.68 Å [1 more Bi at 4.29 Å]", "Cd": "4 Bi at 2.99 Å and 4 Cd at 3.30 Å", "Bi": "4 Cd at 2.99 Å and 4 Ba at 3.68 Å [1 more Ba at 4.29 Å]", "F": "4 Ba at 2.68 Å [FBa₄ tetrahedron, angles 104 to 121°]"}, "lowest_mixture_of_other_formulas": [{"formula": "BaCd2Bi2", "space_group": "P-3m1", "share_of_atoms": 0.625, "formation_energy_eV_per_atom": -0.542, "structure_is_by_analogy": true}, {"formula": "BaF2", "space_group": "Fm-3m", "share_of_atoms": 0.375, "formation_energy_eV_per_atom": -4.222, "structure_is_from": "the Materials Project"}], "energy_above_that_mixture_meV_per_atom": -42}, "notes_on_the_results": {"notes": ["The values with spin–orbit coupling rest on a further run, with no atom moved. All the others leave it out. In our tests on six compounds, our DFT code and VASP differed by 0.01 eV per atom on average in the coupling's effect on the formation energy. Its states at the Fermi level have no value with spin–orbit coupling, since the mesh of k-points doesn't resolve so few.", "With a gap as narrow as this crystal's, r²SCAN+rVV10 can put the wrong valley lowest, as it does in Ge.", "Through its 4 F, Ba shares edges with 4 Ba, and corners with 4 Ba (Ba–F–Ba 121°). That count leaves out Cd and Bi.", "The relaxed crystal is itself among the listed phases, one from Alexandria.", "No moments survive from a start with parallel spins.", "The band gap is direct, at Γ.", "With spin–orbit coupling any gap is at most 0.03 eV."], "on_the_method": {"known_error": "On compounds with a large volume per atom in our tests, it missed measured formation enthalpies by 0.06 eV per atom and volumes by 1.7% on average. Its competing phases and elements may have used any of our builds. Put on one zero, their energies agreed within 0.13 meV per atom in nine of ten, but about one magnetic run in fifty ended in another state."}}, "run_times": {"relaxation_and_ground_state": ["The learned potential PET-MAD, first guess at the structure, which DFT may not use (8 atoms): 9 s on 4 vCPUs (AMD EPYC).", "Our DFT code, r²SCAN+rVV10 single point, 4 runs (8 atoms): from 10 s (64 k-points) to 20 s (192 k-points) on 4 vCPUs (Intel Xeon), summing to 66 s.", "Our DFT code, r²SCAN+rVV10 relaxation (8 atoms, 100 k-points, 6 steps): 30 s on 4 vCPUs (Intel Xeon).", "Our DFT code, r²SCAN+rVV10 single point with band energies, 2 runs (8 atoms, 100 k-points): 12 s (bands at 3 k-points) and 31 s (bands at 65 k-points) on 4 vCPUs (Intel Xeon).", "Our DFT code, r²SCAN+rVV10+SOC single point with band energies (8 atoms, 64 k-points, bands at 8 k-points): 7 s on 16 vCPUs (Intel Xeon).", "Our DFT code, r²SCAN+rVV10+SOC single point with density of states (8 atoms, 147 k-points, 1,176-point k-mesh for the density of states): 2.4 min on 16 vCPUs (Intel Xeon).", "Together these used 51 vCPU-minutes."]}}